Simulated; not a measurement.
{"formula": "NaLa2RuO6", "space_group": "P2_1/c", "property": "electric field gradients and quadrupole couplings", "method": {"name": "r²SCAN", "program": "dft", "known_error": "In our tests on 74 crystals, none a known magnet or with a U, 83 quadrupole couplings lay typically 10% from the measured ones, but small ones can be far off, and in four salts with nearly degenerate d orbitals Fe's Mössbauer splittings were mostly 1.6 to 3 times too large."}, "notes": ["The gradients are for atoms at rest. Vzz is the tensor's principal value of largest size. A coupling is the size of eQVzz/h, for the isotope's tabulated quadrupole moment Q (Stone, IAEA, INDC(NDS)-0833, 2021). A site's number counts its element's sites in the structure's order.", "The gradients are those of the magnetic state, whose order, uneven filling of the orbitals or slight distortion can give a site a gradient or an asymmetry that the structure's symmetry forbids. Where it makes a site's atoms differ, the largest is given. An NQR line leaves out the hyperfine field of that order, which would split it.", "The remaining notes are on the crystal's structure and ground state.", "r²SCAN can choose the wrong magnetic order, or give one to a crystal that really has none."], "caution": "Some of these results are doubtful; see the notes after them.", "values": {"sites": {"Na": {"Vzz_1e21_V_per_m2": -0.43, "asymmetry": 0.98, "isotope": "23Na", "quadrupole_coupling_size_MHz": 1.08, "highest_NQR_line_MHz": 0.622}, "La": {"Vzz_1e21_V_per_m2": -11.4, "asymmetry": 0.31, "isotope": "139La", "quadrupole_coupling_size_MHz": 56.8, "highest_NQR_line_MHz": 12.1}, "Ru": {"Vzz_1e21_V_per_m2": 1.28, "asymmetry": 0.78, "isotope": "101Ru", "quadrupole_coupling_size_MHz": 14.2, "highest_NQR_line_MHz": 3.9}, "O1": {"Vzz_1e21_V_per_m2": 4.99, "asymmetry": 0.53, "isotope": "17O", "quadrupole_coupling_size_MHz": 3.09, "highest_NQR_line_MHz": 0.882}, "O2": {"Vzz_1e21_V_per_m2": 5.72, "asymmetry": 0.56, "isotope": "17O", "quadrupole_coupling_size_MHz": 3.54, "highest_NQR_line_MHz": 1.01}, "O3": {"Vzz_1e21_V_per_m2": 5.45, "asymmetry": 0.18, "isotope": "17O", "quadrupole_coupling_size_MHz": 3.37, "highest_NQR_line_MHz": 1.01}}}, "structure": {"cell": {"a": 5.604, "b": 5.929, "c": 9.745, "beta": 124.61}, "sites": [["Na", "2a", 0, 0, 0], ["La", "4e", 0.2317, 0.0641, 0.7476], ["Ru", "2d", 0.5, 0, 0.5], ["O", "4e", 0.1657, 0.1759, 0.4518], ["O", "4e", 0.2692, 0.7221, 0.4393], ["O", "4e", 0.3748, 0.041, 0.2693]], "relaxed_in": "r²SCAN", "starting_structure": "a measured one from the Crystallography Open Database"}, "ground_state": {"method": "r²SCAN", "program": "dft", "energy_above_hull_meV_per_atom": 0, "magnetic_order": "antiferromagnetic"}, "notes_on_the_results": {"notes": ["Where the asymmetry is near 1, Vzz's sign and axis say little.", "The remaining notes are on the crystal's structure and ground state.", "Without a U, the gap in r²SCAN of a compound with moments on an open d shell can be several times too narrow.", "The ground state leaves out spin–orbit coupling, which is strong on Ru, and can change or remove the moments, and with them the order and any gap."]}, "run_times": {"this_property": ["r²SCAN single point with electric field gradients (20 atoms, 150 k-points, spin-polarised): 36 s on 16 vCPUs (AMD EPYC)."]}}